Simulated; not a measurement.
{"formula": "CrIr2Zn2", "space_group": "I4/mmm", "property": "magnetocrystalline anisotropy and orbital moments", "method": {"name": "r²SCAN with spin–orbit coupling, in the projected form, by second variation, summed by tetrahedra", "program": "dft", "known_error": "On 20 ferromagnetic metals in our tests, given their measured structures and orders, it had the measured easy direction for 16 and the anisotropy constant within a factor of two for 10, but another order can reverse its sign. r²SCAN has no unique form for spins that can tilt. On 60 random magnets with small cells, in the DFT code but with smearing, older PAW data and coarser k-meshes, the spin–orbit part in its multicollinear form, which we trust less, differed from the projected form's by a median of 21%, and had the other sign for 6. In the projected form, second variation came within 10% of self-consistent runs for 56 of the 58 of those that had both."}, "notes": ["In the calculated order, spins are opposed in all of the Cr–Cr pairs at 2.96 Å and in none at 4.19 Å. The real crystal's pattern can be another.", "With so heavy an element, second variation can be a third off a self-consistent result.", "The anisotropy is for 0 K, and includes the dipolar energy. We haven't tested the orbital moments against measurements.", "The remaining notes are on the crystal's structure and ground state.", "r²SCAN puts the magnetic metals Cr, Fe and Co too low in energy beside many of their compounds, so one that has been made can seem unstable, most of all where that element is among its competing phases.", "r²SCAN can give a metal moments that are too large, or that the real one lacks, and can choose the wrong order."], "caution": "The crystal's structure or ground state is in some doubt; see the notes after the results.", "structure": {"cell": {"a": 2.964, "c": 15.418}, "sites": [["Cr", "2a", 0, 0, 0], ["Ir", "4e", 0, 0, 0.3999], ["Zn", "4e", 0, 0, 0.2011]], "relaxed_in": "r²SCAN", "starting_structure": "a calculated one from the Alexandria database"}, "values": {"anisotropy_constant_MJ_per_m3": 2.91, "anisotropy_energy_meV_per_magnetic_atom": 1.2, "easy_axis": "c", "hard_axis": "[1 −1 0]", "direction_is_clear_of_the_k_point_error": true, "orbital_moments_μB": {"spins along c": {"Cr": 0.058}, "spins along [110]": {"Cr": 0.046}}}, "ground_state": {"method": "r²SCAN", "program": "dft", "energy_above_hull_meV_per_atom": 46, "magnetic_order": "antiferromagnetic"}, "notes_on_the_results": {"notes": ["Spin–orbit coupling is added to the collinear state by second variation. In r²SCAN the spin moments within atomic spheres are Cr ±2.41 μB.", "The easiest direction is c. Spins along [110] cost 1.23 meV per magnetic atom more, and along [1 −1 0], the hardest, 1.48. The barrier between the first two is K = 2.91 MJ/m³, to within about 0.12 from the k-points and how they are summed. The order has less symmetry than the crystal, and this is for the domain whose spins are reversed by the shortest step along [1 −1 1] and kept by that along [111].", "In meV per magnetic atom, the energy along [110] less that along c is made of +1.21 from spin–orbit coupling in second variation with smearing, −0.01 from removing the smearing and +0.03 from the dipolar fields between the atoms (without a sample's shape). Half the change in each element's spin–orbit energy is Cr +0.18, Ir +0.91, Zn −0.01. That splits what two elements cause together equally between them, and would add up to the first part if second order were exact.", "Orbital moments are means over a site's atoms, projected on orthogonalised (Löwdin) atomic orbitals, in second variation, and positive where parallel to the atom's spin.", "The dipolar part is summed over the spin density of the run without spin–orbit coupling. It leaves out each atom's field on itself, taking an atom to be all the points that lie nearest to it.", "In its projected form, r²SCAN sees the spin density only along the direction that is being tested, so a tilt of the spins away from that direction has no exchange field.", "The finest k-mesh has 8,748 points. The directions' energies are summed on it by tetrahedra, which have no smearing but converge more slowly with the k-mesh. The density, the spin and orbital moments and the elements' shares have a Gaussian smearing of 0.1 eV. The PAW data and the cutoff, of 627 eV, are the defaults of the DFT code.", "The remaining notes are on the crystal's structure and ground state.", "The crystal's relaxation moved far from the starting structure."]}, "run_times": {"this_property": ["r²SCAN single point (10 atoms, 324 k-points, spin-polarised): 33 s on 8 vCPUs (Intel Xeon).", "NumPy and SciPy, dipolar sum over the spin density: 7 s on 8 vCPUs (Intel Xeon).", "r²SCAN single point with force-theorem magnetic anisotropy, continued from the converged state, 2 runs (10 atoms, 324 k-points, spin-polarised): 7.3 min (2,592-point k-mesh for the non-self-consistent bands) and 14 min (8,748-point k-mesh for the non-self-consistent bands) on 8 vCPUs (Intel Xeon).", "Together these used 3.0 vCPU-hours."]}}